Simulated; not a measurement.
{"molecule": "MoSCl2", "what": "How dichlorosulfidomolybdenum ionises, takes up an electron and breaks into ions, in the gas", "formula": "Cl2MoS", "about": "Each species is calculated as one molecule in vacuum, in its lowest form found. Molecules are chosen to fill series, and some have never been made.", "series": ["The ions of MoCl2X (X doubly bound), in the gas", "The ions of MoSClₙ, in the gas", "Ions by the loss of X from MoCl2X (X doubly bound), in the gas", "Ions by the loss of S from MoSClₙ, in the gas", "Ions by the loss of Cl from MoCl2X (X doubly bound), in the gas", "Ions by the loss of Cl from MoSClₙ, in the gas"], "method": {"program": "PySCF 2.15.1, with density fitting. Our own code converges most of its orbitals, by direct minimisation, moves the atoms, and does some of its sums in a faster order.", "structures": "Relaxed in ωB97X-D3(BJ) and def2-TZVP (def2-SVP on C and H past 12 atoms), with core potentials beyond Kr, and with diffuse s and p functions for an anion. Differences of its forces gave the harmonic vibrations. Hirshfeld's charges and spins rest on spherical, spin-restricted Hartree–Fock atoms in their ground configurations, with fractional fillings.", "search": "A neutral's shapes, conformers and spins were searched with the learned potential OrbMol-v2, and then with DFT. Each ion was relaxed in its likely spins, first in def2-SVP, from the neutral's structure, from forms that the potential proposed and, with up to 8 atoms, from stretched and bent ones. It's the lowest form that any start reached, even if its bonds changed. Other isomers weren't searched for, and may lie lower.", "energies": "Differences of single points on those structures, with all electrons and scalar relativity (X2C), in x2c-TZVPPall with diffuse s, p and d functions (on H, x2c-TZVPall with a diffuse s). Each electronic state is the lowest found in ωB97X-D3(BJ), and the other methods start from it. Open shells are unrestricted, and so is a singlet where that was found to lower it. The main method is ωB97M-V, whose VV10 term is added after convergence, and B2GP-PLYP is a double hybrid. Each species has the spin that is lowest in ωB97M-V, unless all three other functionals put another lower. PBE0, and r²SCAN more so, tend to spread a hole or an extra electron too widely, which makes such ions too stable. An anion counts only if it holds its electron, in ωB97M-V and at its own structure, since the energy of one that doesn't depends on the basis.", "CCSD(T)": "On BHandHLYP's determinant of the same state, in x2c-QZVPPall with diffuse s to f functions (on H, x2c-TZVPPall with diffuse s and p). The empty orbitals are cut to the natural ones with fillings over about 10⁻⁴, and MP2 adds the rest. The valence is correlated, with the outer core of groups 1 to 12 and the filled d shell of groups 13 and 14. It isn't extrapolated to a complete basis.", "shared_terms": "Every method's value includes the same spin–orbit shift, from two-component X2C with Boettger's screening, in a split-valence basis, with 30% exact and 70% non-collinear Slater exchange, whose spin part is scaled where a transition metal's spin would otherwise change. In tests that scaling itself lowered a state by up to 0.14 eV (2% of an ionisation energy), and which states had it isn't recorded. The shift can also miss much of a degenerate level's lowering, which matters most in small radicals of heavy metals. Adiabatic values and thresholds are for 0 K, with the same unscaled zero-point energies. Vertical ones have none. An affinity is positive where the anion lies below the neutral.", "neutrals_whose_search_was_refined_in_PBE0-D3(BJ)_in_dft": ["MoCl2"]}, "checks_against_measurements": ["On 24 measured vertical ionisation energies of transition metals' compounds (d⁰ and d¹⁰ halides and oxides, metallocenes and two carbonyls), ωB97M-V is off by a mean of 0.22 eV (2.3%), which passes the limit of 5% that was set beforehand, as do its trends. It had no case like this one, so this counts as unchecked.", "On 23 measured adiabatic ionisation energies of transition metals' compounds (small oxides, carbonyls, Cp compounds and three monofluorides), ωB97M-V is off by a mean of 0.22 eV (2.9%), which passes the limit of 5% that was set beforehand, as do its trends. It had no case like this one, so this counts as unchecked.", "On 36 measured adiabatic electron affinities of transition metals' compounds (mostly oxides and carbonyls, with only two halides), ωB97M-V is off by a mean of 0.20 eV (9.8%), which passes the limit of 12% that was set beforehand, as do its trends. It had no case like this one, so this counts as unchecked.", "On 14 measured vertical detachment energies (two thirds of them of metal halides' closed-shell anions), ωB97M-V is off by a mean of 0.13 eV (2.7%), but that is too few to judge. It gave no value for 1 more. Its mean signed error is -2.0%, and its largest is 0.22 eV. Its differences between related molecules are 17% off, and 5 of the 5 that are clearly not zero have the right sign. The other methods' mean errors are PBE0-D3(BJ) 11.1% on 14, r²SCAN-D4 15.0% on 14, B2GP-PLYP-D3(BJ) 5.4% on 14, CCSD(T) 1.2% on 14.", "On 16 measured thresholds of dissociative ionisation (of halomethanes, three hydrides and three carbonyls), ωB97M-V is off by a mean of 0.25 eV (2.1%), which passes the limit of 3% that was set beforehand, as do its trends. It had no case like this one, so this counts as unchecked.", "Vertical affinities and the other thresholds have no check of their own."], "check_of_the_search": "120 of these molecules, of up to 25 atoms, were drawn at random and calculated again from other starts, with twice the search. Of 63 main-group ones, 59 kept their ionisation energies and adiabatic affinity within 0.05 eV (about 0.5% of an ionisation energy), and in 1 a value changed by over 0.2 eV or only one search found the ion. Of 57 with a transition metal, 54 kept their ionisation energies and adiabatic affinity within 0.05 eV (about 0.5% of an ionisation energy), and in none a value changed by over 0.2 eV or only one search found the ion.", "check_in_a_second_code": "Psi4 1.11 repeated ωB97M-V's single points for 56 small molecules drawn at random, from its own first guess and with no search for the electronic state. Of 99 adiabatic ionisation energies and affinities, 88 agree within 0.02 eV (about 0.2% of an ionisation energy, or 1% of an affinity), and 9 differ by over 0.1 eV. In 8 of those Psi4's total energies are the higher, as they would be if it stopped in a higher state. The median difference is 0.3 meV. ", "doubts": ["Some of these results are doubtful; see the notes after them."], "ionisation": {"vertical_ionisation_energy": {"eV": {"ωB97M-V": 9.08, "PBE0-D3(BJ)": 8.99, "r²SCAN-D4": 8.76, "B2GP-PLYP-D3(BJ)": 8.96, "CCSD(T)": 8.87}, "agreement": "They agree on its sign, and span 0.32 eV (4% of ωB97M-V's).", "of_which_eV": {"spin–orbit": 0.0}}, "adiabatic_ionisation_energy": {"eV": {"ωB97M-V": 8.83, "PBE0-D3(BJ)": 8.74, "r²SCAN-D4": 8.56, "B2GP-PLYP-D3(BJ)": 8.6, "CCSD(T)": 8.68}, "agreement": "They agree on its sign, and span 0.27 eV (3% of ωB97M-V's).", "of_which_eV": {"zero-point": 0.02, "spin–orbit": 0.0}}, "the_ion's_relaxation_from_the_neutral's_structure_in_ωB97M-V_eV": -0.27, "the_orbital_that_is_emptied_in_ωB97M-V": {"percent_on": {"Mo 4d": 69, "Cl 3p": 28}, "rms_radius_Å": 1.6, "without_that_electron_it_is_a": "doublet"}}, "attachment": {"vertical_electron_affinity": {"eV": {"ωB97M-V": 2.27, "PBE0-D3(BJ)": 2.22, "r²SCAN-D4": 2.07, "B2GP-PLYP-D3(BJ)": 2.11, "CCSD(T)": 2.11}, "agreement": "They agree on its sign, and span 0.20 eV (9% of ωB97M-V's).", "of_which_eV": {"spin–orbit": 0.0}}, "adiabatic_electron_affinity": {"eV": {"ωB97M-V": 2.57, "PBE0-D3(BJ)": 2.49, "r²SCAN-D4": 2.38, "B2GP-PLYP-D3(BJ)": 2.4, "CCSD(T)": 2.44}, "agreement": "They agree on its sign, and span 0.19 eV (7% of ωB97M-V's).", "of_which_eV": {"zero-point": 0.01, "spin–orbit": 0.0}}, "anion's_vertical_detachment_energy": {"eV": {"ωB97M-V": 2.77, "PBE0-D3(BJ)": 2.68, "r²SCAN-D4": 2.51, "B2GP-PLYP-D3(BJ)": 2.74, "CCSD(T)": 2.58}, "agreement": "They agree on its sign, and span 0.26 eV (9% of ωB97M-V's).", "of_which_eV": {"spin–orbit": 0.0}}, "the_ion's_relaxation_from_the_neutral's_structure_in_ωB97M-V_eV": -0.29, "the_extra_electron's_orbital_in_the_relaxed_anion_in_ωB97M-V": {"percent_on": {"S 3p": 49, "Mo 4d": 44}, "rms_radius_Å": 1.8, "without_that_electron_it_is_a": "triplet"}}, "breaking": {"a_threshold_is": "The least energy that an electron has to bring, for two parts at rest in their lowest forms. An ion can appear later than that, since no barrier or rate of breaking is calculated, and attachment happens only at the molecule's resonances, which aren't calculated either. A negative threshold means that the step gives out energy. To break a bond into neutrals or an ion pair, an electron usually has to excite the molecule first, which can take several eV more than the energy given. Only the breaks that are listed were calculated, and another, such as one within a ligand or the loss of H2 or HX, may need less.", "breaks": [{"parts": [{"species": "MoCl2", "name": "molybdenum dichloride", "spins": {"MoCl2": "quintet", "MoCl2⁺": "quartet", "MoCl2⁻": "sextet"}, "in_ωB97M-V_eV": {"adiabatic ionisation energy": 8.69, "adiabatic electron affinity": 2.35}}, {"species": "S", "name": "sulfur atom", "spins": {"S": "triplet", "S⁺": "quartet", "S⁻": "doublet"}, "in_ωB97M-V_eV": {"adiabatic ionisation energy": 10.38, "adiabatic electron affinity": 2.13}}], "thresholds": [{"bond dissociation energy at 0 K": "MoSCl2 → MoCl2 + S", "eV": {"ωB97M-V": 4.41, "PBE0-D3(BJ)": 4.52, "r²SCAN-D4": 4.78, "B2GP-PLYP-D3(BJ)": 4.76, "CCSD(T)": 4.68}, "agreement": "They agree on its sign, and span 0.37 eV (8% of ωB97M-V's).", "of_which_eV": {"zero-point": -0.06, "spin–orbit": 0.0}}, {"dissociative ionisation": "e⁻ + MoSCl2 → MoCl2⁺ + S + 2 e⁻", "eV": {"ωB97M-V": 13.1, "PBE0-D3(BJ)": 13.15, "r²SCAN-D4": 13.31, "B2GP-PLYP-D3(BJ)": 13.32, "CCSD(T)": 13.3}, "agreement": "They agree on its sign, and span 0.22 eV (2% of ωB97M-V's).", "of_which_eV": {"zero-point": -0.04, "spin–orbit": -0.01}, "dissociation_energy_of_MoSCl2⁺_into_these_in_ωB97M-V_eV": 4.27}, {"dissociative ionisation": "e⁻ + MoSCl2 → MoCl2 + S⁺ + 2 e⁻", "eV": {"ωB97M-V": 14.79, "PBE0-D3(BJ)": 14.92, "r²SCAN-D4": 15.16, "B2GP-PLYP-D3(BJ)": 15.03, "CCSD(T)": 14.93}, "agreement": "They agree on its sign, and span 0.37 eV (3% of ωB97M-V's).", "of_which_eV": {"zero-point": -0.06, "spin–orbit": 0.0}, "dissociation_energy_of_MoSCl2⁺_into_these_in_ωB97M-V_eV": 5.97}, {"dissociative attachment": "e⁻ + MoSCl2 → MoCl2⁻ + S", "eV": {"ωB97M-V": 2.06, "PBE0-D3(BJ)": 2.14, "r²SCAN-D4": 2.45, "B2GP-PLYP-D3(BJ)": 2.4, "CCSD(T)": 2.23}, "agreement": "They agree on its sign, and span 0.39 eV (19% of ωB97M-V's).", "of_which_eV": {"zero-point": -0.07, "spin–orbit": 0.0}, "dissociation_energy_of_MoSCl2⁻_into_these_in_ωB97M-V_eV": 4.63}, {"dissociative attachment": "e⁻ + MoSCl2 → MoCl2 + S⁻", "eV": {"ωB97M-V": 2.28, "PBE0-D3(BJ)": 2.45, "r²SCAN-D4": 2.65, "B2GP-PLYP-D3(BJ)": 2.76, "CCSD(T)": 2.65}, "agreement": "They agree on its sign, and span 0.48 eV (21% of ωB97M-V's).", "of_which_eV": {"zero-point": -0.06, "spin–orbit": -0.02}, "dissociation_energy_of_MoSCl2⁻_into_these_in_ωB97M-V_eV": 4.86}, {"ion pair": "e⁻ + MoSCl2 → MoCl2⁺ + S⁻ + e⁻", "eV": {"ωB97M-V": 10.97, "PBE0-D3(BJ)": 11.08, "r²SCAN-D4": 11.18, "B2GP-PLYP-D3(BJ)": 11.32, "CCSD(T)": 11.28}, "agreement": "They agree on its sign, and span 0.35 eV (3% of ωB97M-V's).", "of_which_eV": {"zero-point": -0.04, "spin–orbit": -0.03}}]}, {"parts": [{"species": "MoSCl", "name": "chlorosulfidomolybdenum", "spins": {"MoSCl": "quartet", "MoSCl⁺": "triplet", "MoSCl⁻": "quintet"}, "in_ωB97M-V_eV": {"adiabatic ionisation energy": 8.26, "adiabatic electron affinity": 2.04}}, {"species": "Cl", "name": "chlorine atom", "spins": {"Cl": "doublet", "Cl⁺": "triplet", "Cl⁻": "singlet"}, "in_ωB97M-V_eV": {"adiabatic ionisation energy": 12.99, "adiabatic electron affinity": 3.59}}], "thresholds": [{"bond dissociation energy at 0 K": "MoSCl2 → MoSCl + Cl", "eV": {"ωB97M-V": 4.1, "PBE0-D3(BJ)": 4.11, "r²SCAN-D4": 4.22, "B2GP-PLYP-D3(BJ)": 4.22, "CCSD(T)": 4.1}, "agreement": "They agree on its sign, and span 0.12 eV (3% of ωB97M-V's).", "of_which_eV": {"zero-point": -0.04, "spin–orbit": -0.04}}, {"dissociative ionisation": "e⁻ + MoSCl2 → MoSCl⁺ + Cl + 2 e⁻", "eV": {"ωB97M-V": 12.37, "PBE0-D3(BJ)": 12.39, "r²SCAN-D4": 12.47, "B2GP-PLYP-D3(BJ)": 12.43, "CCSD(T)": 12.36}, "agreement": "They agree on its sign, and span 0.11 eV (1% of ωB97M-V's).", "of_which_eV": {"zero-point": -0.03, "spin–orbit": -0.04}, "dissociation_energy_of_MoSCl2⁺_into_these_in_ωB97M-V_eV": 3.54}, {"dissociative ionisation": "e⁻ + MoSCl2 → MoSCl + Cl⁺ + 2 e⁻", "eV": {"ωB97M-V": 17.09, "PBE0-D3(BJ)": 17.08, "r²SCAN-D4": 17.25, "B2GP-PLYP-D3(BJ)": 17.11, "CCSD(T)": 17.0}, "agreement": "They agree on its sign, and span 0.25 eV (1% of ωB97M-V's).", "of_which_eV": {"zero-point": -0.04, "spin–orbit": -0.01}, "dissociation_energy_of_MoSCl2⁺_into_these_in_ωB97M-V_eV": 8.26}, {"dissociative attachment": "e⁻ + MoSCl2 → MoSCl⁻ + Cl", "eV": {"ωB97M-V": 2.06, "PBE0-D3(BJ)": 2.1, "r²SCAN-D4": 2.27, "B2GP-PLYP-D3(BJ)": 2.31, "CCSD(T)": 2.17}, "agreement": "They agree on its sign, and span 0.25 eV (12% of ωB97M-V's).", "of_which_eV": {"zero-point": -0.06, "spin–orbit": -0.04}, "dissociation_energy_of_MoSCl2⁻_into_these_in_ωB97M-V_eV": 4.64}, {"dissociative attachment": "e⁻ + MoSCl2 → MoSCl + Cl⁻", "eV": {"ωB97M-V": 0.52, "PBE0-D3(BJ)": 0.59, "r²SCAN-D4": 0.65, "B2GP-PLYP-D3(BJ)": 0.71, "CCSD(T)": 0.57}, "agreement": "They agree on its sign, and span 0.19 eV (37% of ωB97M-V's).", "of_which_eV": {"zero-point": -0.04, "spin–orbit": 0.0}, "dissociation_energy_of_MoSCl2⁻_into_these_in_ωB97M-V_eV": 3.09}, {"ion pair": "e⁻ + MoSCl2 → MoSCl⁺ + Cl⁻ + e⁻", "eV": {"ωB97M-V": 8.78, "PBE0-D3(BJ)": 8.87, "r²SCAN-D4": 8.9, "B2GP-PLYP-D3(BJ)": 8.92, "CCSD(T)": 8.84}, "agreement": "They agree on its sign, and span 0.14 eV (2% of ωB97M-V's).", "of_which_eV": {"zero-point": -0.03, "spin–orbit": 0.0}}]}], "notes": ["In ωB97M-V the lowest dissociative ionisation here is e⁻ + MoSCl2 → MoSCl⁺ + Cl + 2 e⁻, at 12.37 eV. It's the lowest in the other methods too.", "In ωB97M-V the lowest dissociative attachment here is e⁻ + MoSCl2 → MoSCl + Cl⁻, at 0.52 eV. It's the lowest in the other methods too."]}, "structures": [{"species": "MoSCl2", "spin": "triplet", "⟨S²⟩_in_ωB97M-V": 2.05, "spins_relaxed": ["singlet", "triplet"], "electronic_energies_of_other_low_spins_over_this_one_eV": {"singlet": {"ωB97M-V": 0.27, "PBE0-D3(BJ)": 0.31, "r²SCAN-D4": 0.22, "B2GP-PLYP-D3(BJ)": 0.12, "note": "This is a mixture of spins (⟨S²⟩ is 0.84 in ωB97M-V), so the pure singlet's gap may differ much. It's probably about twice as large."}}, "starts_relaxed": {"by the learned potential": 34, "by DFT": 10}, "in_ωB97X-D3(BJ)": {"parts": [{"part": "Mo", "count": 1, "Hirshfeld_charge_e": 0.56, "Hirshfeld_spin": 1.96}, {"part": "S", "count": 1, "distances_Å": {"Mo–S": 2.06}, "Hirshfeld_charge_e": -0.15, "Hirshfeld_spin": -0.16}, {"part": "Cl", "count": 2, "distances_Å": {"Mo–Cl": 2.252}, "Hirshfeld_charge_e": -0.2, "Hirshfeld_spin": 0.1}], "angles_degrees": {"Cl–Mo–Cl": [123], "Cl–Mo–S": [119]}, "zero_point_energy_eV": 0.11, "harmonic_wavenumbers_cm⁻¹": "84 105 123 396 447 620", "atoms_Å": "Mo 0.000 0.000 0.000; S -0.421 0.957 -1.775; Cl -1.606 -0.117 1.574; Cl 2.052 -0.879 0.295"}}, {"species": "MoSCl2⁺", "spin": "doublet", "⟨S²⟩_in_ωB97M-V": 0.77, "spins_relaxed": ["doublet", "quartet"], "starts_relaxed": {"by the learned potential": 24, "by DFT": 9}, "in_ωB97X-D3(BJ)": {"parts": [{"part": "Mo", "count": 1, "Hirshfeld_charge_e": 0.82, "Hirshfeld_spin": 1.02}, {"part": "S", "count": 1, "distances_Å": {"Mo–S": 2.021}, "Hirshfeld_charge_e": 0.12, "Hirshfeld_spin": -0.1}, {"part": "Cl", "count": 2, "distances_Å": {"Mo–Cl": 2.165}, "Hirshfeld_charge_e": 0.03, "Hirshfeld_spin": 0.04}], "angles_degrees": {"Cl–Mo–Cl": [120], "Cl–Mo–S": [110]}, "zero_point_energy_eV": 0.127, "harmonic_wavenumbers_cm⁻¹": "84 141 173 469 520 665", "atoms_Å": "Mo 0.000 0.000 0.000; S -0.206 1.382 -1.460; Cl -1.382 0.416 1.614; Cl 2.099 -0.320 0.424"}}, {"species": "MoSCl2⁻", "spin": "quartet", "⟨S²⟩_in_ωB97M-V": 3.78, "spins_relaxed": ["doublet", "quartet"], "electronic_energies_of_other_low_spins_over_this_one_eV": {"doublet": {"ωB97M-V": 0.33, "PBE0-D3(BJ)": 0.42, "r²SCAN-D4": 0.32, "B2GP-PLYP-D3(BJ)": 0.35, "note": "This is a mixture of spins (⟨S²⟩ is 1.21 in ωB97M-V), so the pure doublet's gap may differ much."}}, "starts_relaxed": {"by the learned potential": 40, "by DFT": 16}, "in_ωB97X-D3(BJ)": {"parts": [{"part": "Mo", "count": 1, "Hirshfeld_charge_e": 0.29, "Hirshfeld_spin": 2.69}, {"part": "S", "count": 1, "distances_Å": {"Mo–S": 2.149}, "Hirshfeld_charge_e": -0.54, "Hirshfeld_spin": 0.12}, {"part": "Cl", "count": 2, "distances_Å": {"Mo–Cl": 2.34}, "Hirshfeld_charge_e": -0.37, "Hirshfeld_spin": 0.1}], "angles_degrees": {"Cl–Mo–Cl": [126], "Cl–Mo–S": [117]}, "zero_point_energy_eV": 0.095, "harmonic_wavenumbers_cm⁻¹": "79 96 122 327 382 533", "atoms_Å": "Mo 0.000 0.000 0.000; S -0.449 1.010 -1.843; Cl -1.697 -0.092 1.608; Cl 2.146 -0.905 0.223"}}], "notes_on_the_results": {"doubts": ["ωB97M-V is 0.37 eV from CCSD(T) for e⁻ + MoSCl2 → MoCl2 + S⁻, so the main value is unsure.", "CCSD(T) is unsure, since its triples move it by 0.81 eV for e⁻ + MoSCl2 → MoCl2⁻ + S (and over 0.6 eV for 3 more thresholds).", "In the reference determinant of B2GP-PLYP-D3(BJ), MoSCl2 is a mixture of spins (⟨S²⟩ is 2.22, against 2.00 for a pure triplet), which makes B2GP-PLYP-D3(BJ) less sure.", "In the reference determinant of B2GP-PLYP-D3(BJ), MoSCl2⁺ is a mixture of spins (⟨S²⟩ is 1.01, against 0.75 for a pure doublet), which makes B2GP-PLYP-D3(BJ) less sure.", "In the reference determinant of CCSD(T), MoSCl⁺ is a mixture of spins (⟨S²⟩ is 2.18, against 2.00 for a pure triplet), which makes CCSD(T) and B2GP-PLYP-D3(BJ) less sure.", "In the reference determinant of B2GP-PLYP-D3(BJ), MoSCl2⁺ at the neutral's structure is a mixture of spins (⟨S²⟩ is 1.14, against 0.75 for a pure doublet), which makes B2GP-PLYP-D3(BJ) less sure.", "In the reference determinant of CCSD(T), MoSCl2 at the anion's structure is a mixture of spins (⟨S²⟩ is 2.25, against 2.00 for a pure triplet), which makes CCSD(T) and B2GP-PLYP-D3(BJ) less sure."]}, "run_times": ["search over shapes, conformers and spins, with the learned potential OrbMol-v2, 2 runs (3 to 4 atoms): 13 to 18 s each on 4 vCPUs (AMD EPYC).", "ωB97X-D3(BJ) relaxations of a neutral species, with its vibrations, and its single points in four functionals and with spin–orbit coupling, and its ions at that structure, its Hartree–Fock orbitals and its dipole in small fields, in PySCF, 5 runs (1 to 4 atoms): 20 to 775 s each on 4 vCPUs (AMD EPYC, Intel Xeon).", "CCSD(T) in a quadruple-zeta basis, in PySCF, 6 runs (4 atoms): 503 to 893 s each on 16 vCPUs (AMD EPYC, Intel Xeon).", "search over the ions' shapes, conformers and spins, with the learned potential OrbMol-v2, 3 runs (3 to 4 atoms): 19 to 25 s each on 4 vCPUs (AMD EPYC, Intel Xeon).", "ωB97X-D3(BJ) relaxations of a cation, with its vibrations, and its single points in four functionals and with spin–orbit coupling, in PySCF, 5 runs (1 to 4 atoms): 10 to 499 s each on 4 vCPUs (AMD EPYC, Intel Xeon).", "ωB97X-D3(BJ) relaxations of an anion, with its vibrations, and its single points in four functionals and with spin–orbit coupling, in PySCF, 5 runs (1 to 4 atoms): 13 to 988 s each on 4 vCPUs (AMD EPYC, Intel Xeon).", "CCSD(T) in a quadruple-zeta basis, in PySCF, 12 runs (3 atoms): 232 to 439 s each on 8 vCPUs (AMD EPYC, Intel Xeon).", "CCSD(T) in a quadruple-zeta basis, in PySCF, 6 runs (1 atoms): 6 to 10 s each on 4 vCPUs (AMD EPYC)."]}